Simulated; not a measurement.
{"formula": "IrVTe4", "space_group": "Pmn2_1", "property": "one free layer's structure and bands, and the energy to peel it off the crystal", "method": {"name": "r²SCAN+rVV10", "program": "dft", "known_error": "Layers with moments or a Hubbard U are all but untested against measurement, and in our tests of r²SCAN+rVV10 on others its exfoliation energies lay within the wide scatter of measurements for three crystals and 35% under the one measurement for a fourth, and of gapless layers only graphene has been compared, whose work function it put 0.3 eV too low."}, "notes": ["Energies are for each Å² that the layer has in the crystal.", "The layer's values leave out spin–orbit coupling.", "The free layer keeps the order of spins that it has within the crystal, and no other was tried.", "r²SCAN can give a metal moments that the real one lacks, so the layer's may be false, and so may the bands that it has with them.", "The shortest contact between the crystal's layers is Te–Te.", "The layer was relaxed with about 14 Å of vacuum between its images, keeping its symmetry, and wasn't tested for distortions or unstable vibrations. Its cell is converged to about 0.3% by its stress, with any steps made between relaxations in fixed cells.", "The space group and the ground state are the bulk crystal's, as are the sizes of the errors in the later notes, though their warnings about the method hold for the layer too.", "The remaining notes are on the crystal's structure and ground state.", "r²SCAN+rVV10 can give a metal moments that are too large, or that the real one lacks, and can choose the wrong order."], "caution": "The crystal's structure or ground state is in some doubt; see the notes after the results.", "values": {"exfoliation_energy_meV_per_Å2": 25.8, "exfoliation_energy_meV_per_atom": 103, "layer_band_gap_eV": 0.0, "layer_states_at_fermi_level_per_eV_per_atom": 0.32, "layer_work_function_eV": 4.92, "layer_magnetic_order": "antiferromagnetic", "layer_thickness_between_outermost_nuclei_Å": 3.71, "layer_strain_when_freed_percent": {"least": -2.7, "greatest": -1.0}, "layer_spacing_in_the_crystal_Å": 6.4, "shortest_contact_between_layers_Å": 3.78}, "structure": {"free_layer": {"layer_group_in_its_standard_setting": "p2_1/m11", "cell": {"a": 3.73, "b": 24.723, "gamma": 90.0}, "columns": ["element", "x", "y", "height_Å", "moment_within_its_sphere_μB"], "atoms": [["Ir", 0.25, 0.4276, -0.038, -0.09], ["Ir", 0.25, 0.9276, -0.038, 0.09], ["Ir", 0.75, 0.0724, 0.038, -0.09], ["Ir", 0.75, 0.5724, 0.038, 0.09], ["V", 0.25, 0.1733, -0.051, 1.09], ["V", 0.25, 0.6733, -0.051, -1.09], ["V", 0.75, 0.3267, 0.051, 1.09], ["V", 0.75, 0.8267, 0.051, -1.09], ["Te", 0.75, 0.1472, -1.856, -0.09], ["Te", 0.75, 0.6472, -1.856, 0.09], ["Te", 0.75, 0.3975, -1.81, -0.06], ["Te", 0.75, 0.8975, -1.81, 0.06], ["Te", 0.25, 0.2713, -1.466, -0.09], ["Te", 0.25, 0.7713, -1.466, 0.09], ["Te", 0.25, 0.0223, -1.37, -0.01], ["Te", 0.25, 0.5223, -1.37, 0.01], ["Te", 0.75, 0.4777, 1.37, -0.01], ["Te", 0.75, 0.9777, 1.37, 0.01], ["Te", 0.75, 0.2287, 1.466, -0.09], ["Te", 0.75, 0.7287, 1.466, 0.09], ["Te", 0.25, 0.1025, 1.81, -0.06], ["Te", 0.25, 0.6025, 1.81, 0.06], ["Te", 0.25, 0.3528, 1.856, -0.09], ["Te", 0.25, 0.8528, 1.856, 0.09]], "relaxed_in": "r²SCAN+rVV10"}, "bulk_crystal": {"cell": {"a": 3.832, "b": 12.487, "c": 12.792}, "sites": [["Ir", "2a", 0, 0.0357, 0], ["Ir", "2a", 0, 0.2507, 0.4951], ["V", "2a", 0, 0.5494, 0.0062], ["V", "2a", 0, 0.7627, 0.493], ["Te", "2a", 0, 0.0622, 0.3939], ["Te", "2a", 0, 0.1876, 0.8555], ["Te", "2a", 0, 0.3493, 0.1063], ["Te", "2a", 0, 0.3996, 0.6434], ["Te", "2a", 0, 0.5622, 0.3957], ["Te", "2a", 0, 0.6889, 0.8592], ["Te", "2a", 0, 0.8476, 0.1007], ["Te", "2a", 0, 0.906, 0.6362]], "relaxed_in": "r²SCAN+rVV10", "starting_structure": "a guess, made by putting other elements into another crystal's structure, and relaxing or resizing it with learned potentials"}}, "ground_state": {"method": "r²SCAN+rVV10", "program": "dft", "energy_above_hull_meV_per_atom": 49, "magnetic_order": "antiferromagnetic", "kind_of_order_is_decided_in_this_method": false}, "notes_on_the_results": {"notes": ["The cell given is the layer's magnetic one, with 2 times the area of its chemical cell.", "The remaining notes are on the crystal's structure and ground state.", "The magnetic order is undecided, since the lowest states are too close to rank with confidence."]}, "run_times": {"this_property": ["r²SCAN+rVV10 single point, 6 runs (spin-polarised): from 28 s (24 atoms, 45 k-points, cell with vacuum) to 21 min (48 atoms, 270 k-points) on 16 vCPUs, summing to 42 min.", "r²SCAN+rVV10 single point, 5 runs (48 atoms, 270 k-points, spin-polarised): 7.5 to 11 min each on 32 vCPUs (Intel Xeon), summing to 46 min.", "r²SCAN+rVV10 relaxation in a fixed cell, 6 runs (24 atoms, 45 k-points, spin-polarised, cell with vacuum): from 2.2 min (6 steps) to 6.6 min (14 steps) on 16 vCPUs (Intel Xeon), summing to 20 min.", "r²SCAN+rVV10 single point with band energies (24 atoms, 45 k-points, bands at 66 k-points, spin-polarised, cell with vacuum): 96 s on 16 vCPUs (AMD EPYC).", "Together these used 41 vCPU-hours."]}}